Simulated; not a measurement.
{"formula": "CaLaAsSe", "space_group": "R3m", "property": "lattice thermal conductivity", "of": {"temperature_K": 600}, "method": {"name": "the phonons' Boltzmann equation with three-phonon, four-phonon and isotope scattering, and wave-like tunnelling between branches, on forces from r²SCAN+rVV10", "program": "The DFT code, phono3py 4.13 and FourPhonon 1.3, with our own scripts for the force constants", "known_error": "In our test of r²SCAN near 300 K on 44 crystals that are bonded in three dimensions, it lay typically 13% above single crystals' measured values and 50% above polycrystals', and one in ten was off by a factor of 2."}, "notes": ["The crystal is taken as perfectly ordered, and any mixing of its elements on one kind of site, as in a solid solution, would usually lower the conductivity, and greatly if their masses differ widely.", "The conductivity is a mean over directions, for the perfect lattice as it is at 0 K, whether or not that survives to this temperature.", "The force constants were fitted to the forces in 150 randomly displaced supercells, with Born charges found by perturbation theory with r²SCAN.", "The strongest bonds set the cubic forces' share, which says little of a loosely held atom.", "The carriers' medians are weighted by the heat that each mode carries, and that of the free path needn't be the product of the other two. These medians follow whichever modes still carry the heat, so more scattering can raise them.", "Branches are counted from the lowest at each wavevector.", "The phonons' mesh has 3,249 wavevectors, and a listed mode's share of the heat is that of all its equivalent wavevectors together. The modes nearest Γ also stand for the longer waves that the mesh misses, so their shares, and those of the lowest frequencies, depend on the mesh. The four-phonon rates are sampled at random, so the lifetime and share of a mode that is scattered mostly that way can be far off.", "Tunnelling between branches is in the conductivity, and is left out of the shares of the heat and of the medians.", "Wavevectors q are in the reciprocal axes of the conventional cell."], "caution": "The crystal's structure or ground state is in some doubt; see the notes after the results.", "structure": {"cell": {"a": 4.316, "c": 20.843}, "sites": [["Ca", "3a", 0, 0, 0], ["La", "3a", 0, 0, 0.4926], ["As", "3a", 0, 0, 0.7477], ["Se", "3a", 0, 0, 0.2493]], "relaxed_in": "r²SCAN+rVV10", "starting_structure": "a calculated one from the Alexandria database"}, "values": {"conductivity_W_per_m_K": 3.2, "conductivity_by_axis_W_per_m_K": {"a": 3.6, "b": 3.6, "c": 2.3}, "isotopically_pure_conductivity_W_per_m_K": 3.2, "conductivity_in_100_nm_grains_W_per_m_K": 2.5, "conductivity_by_axis_within_one_100_nm_grain_W_per_m_K": {"a": 2.9, "b": 2.9, "c": 1.7}, "frequency_below_which_heat_is_carried_in_100_nm_grains_cm-1": {"50%": 72, "90%": 131}, "percent_of_heat_by_the_lowest_three_branches_in_100_nm_grains": 83, "lattice_thermal_diffusivity_mm2_per_s": 2.2, "isochoric_heat_capacity_MJ_per_m3_K": 1.46, "heat_carriers": {"median_free_path_nm": 17, "median_speed_km_per_s": 2.0, "median_lifetime_ps": 8.3, "percent_of_heat_capacity_that_carries_half_the_heat": 3.8}, "frequency_below_which_heat_is_carried_cm-1": {"50%": 65, "90%": 117}, "percent_of_heat_by_frequency_cm-1": {"0 to 20": 6, "20 to 40": 18, "40 to 60": 21, "60 to 80": 24, "80 to 100": 17, "100 to 120": 5, "120 to 140": 2, "140 to 160": 3, "over 160": 4}, "percent_of_heat_by_branch": {"1": 37, "2": 24, "3": 26, "4": 3, "5": 3, "6": 1, "7 to 12": 7}, "modes_that_carry_the_most_heat": [{"branch": 1, "at": "q = (1/19, 1/19, 0)", "equivalent_wavevectors": 6, "frequency_cm-1": 20, "speed_km_per_s": 2.4, "lifetime_ps": 150, "percent_of_heat": 2.5}, {"branch": 1, "at": "q = (1/19, 1/19, 2/3)", "equivalent_wavevectors": 12, "frequency_cm-1": 32, "speed_km_per_s": 2.2, "lifetime_ps": 72, "percent_of_heat": 1.8}, {"branch": 1, "at": "q = (0, 1/19, 1/3)", "equivalent_wavevectors": 6, "frequency_cm-1": 17, "speed_km_per_s": 2.5, "lifetime_ps": 71, "percent_of_heat": 1.6}, {"branch": 1, "at": "q = (1/19, 0, 1/3)", "equivalent_wavevectors": 6, "frequency_cm-1": 18, "speed_km_per_s": 2.4, "lifetime_ps": 64, "percent_of_heat": 1.3}, {"branch": 3, "at": "q = (0, 0, 1/3)", "equivalent_wavevectors": 2, "frequency_cm-1": 23, "speed_km_per_s": 4.2, "lifetime_ps": 46, "percent_of_heat": 1.3}, {"branch": 3, "at": "q = (1/19, 0, 0)", "equivalent_wavevectors": 6, "frequency_cm-1": 22, "speed_km_per_s": 4.7, "lifetime_ps": 16, "percent_of_heat": 1.3}, {"branch": 2, "at": "q = (1/19, 0, 1/3)", "equivalent_wavevectors": 6, "frequency_cm-1": 18, "speed_km_per_s": 2.5, "lifetime_ps": 51, "percent_of_heat": 1.2}, {"branch": 1, "at": "q = (2/19, 1/19, 1/3)", "equivalent_wavevectors": 12, "frequency_cm-1": 32, "speed_km_per_s": 2.2, "lifetime_ps": 38, "percent_of_heat": 0.9}], "heat_capacity_weighted_anharmonic_linewidth_percent_of_frequency": 1.9, "cubic_forces_at_classical_thermal_displacements_percent_of_harmonic": 24, "four_phonon_percent_of_heat_carrying_phonons_scattering": 15, "tunnelling_percent_of_conductivity": 3}, "ground_state": {"method": "r²SCAN+rVV10", "program": "dft", "energy_above_hull_meV_per_atom": 67, "magnetic_order": "none"}, "notes_on_the_results": {"notes": ["The conductivity would be 24% higher without four-phonon scattering, and unchanged in the relaxation-time approximation.", "Our own correction for the longest sound waves, which phono3py's mesh samples poorly, gives 5% of the conductivity.", "The grains' walls are taken to scatter every phonon. The conductivity in grains includes 0.10 W/(m K) of tunnelling, which was calculated again with the walls' scattering added to the modes' widths. The values by axis within one grain include tunnelling.", "Tunnelling isn't calculated again for the mean values without four-phonon scattering and with one isotope of each element, but is held at 0.10 W/(m K).", "By the fitted force constants, the lowest optical mode at Γ is 107 cm⁻¹, moving the atoms mostly perpendicular to c, with 47% of its kinetic energy on Se and 45% on La; and the lowest mode of the waves that double the cell, at q = (0, 0, 3/2), is 53 cm⁻¹, moving the atoms mostly perpendicular to c, with 68% of its kinetic energy on La and 22% on As. A mode can be low because its atoms are heavy, so these shares needn't show which atom is held most loosely.", "A separate calculation of its harmonic spectrum, by frozen waves, found no imaginary mode at its own wavevectors.", "The remaining notes are on the crystal's structure and ground state.", "At its size, the gap in r²SCAN+rVV10 is typically 20 to 40% too narrow, by our tests, and can be under half the real one."]}, "run_times": {"this_property": ["Drawing of randomly displaced supercells: 1 s on 4 vCPUs (AMD EPYC).", "r²SCAN+rVV10 single point, 80 runs: from 6 s (24 atoms, 12 k-points) to 18 s (24 atoms, 18 k-points) on 16 vCPUs, summing to 13 min.", "r²SCAN+rVV10 single point, 74 runs: from 8 s (16 atoms, 2×2×2 k-mesh) to 48 s (28 atoms, 8 k-points) on 4 vCPUs, summing to 30 min.", "r²SCAN DFPT permittivity and Born charges with their ground state (4 atoms, 196 k-points, further k-points of its own for the field's response): 36 s on 4 vCPUs (AMD EPYC).", "phono3py and FourPhonon, phonon Boltzmann transport with three-phonon scattering and randomly sampled four-phonon processes, after a fit of force constants to given forces (4 atoms, 3,249 three-phonon q-points): 2.5 min on 16 vCPUs (AMD EPYC).", "Together these used 6.1 vCPU-hours."]}}